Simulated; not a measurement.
{"formula": "C17H15NS", "space_group": "P2_1", "property": "Bader charges", "method": {"name": "r²SCAN+rVV10, with Bader's analysis of the density", "program": "our DFT code", "known_error": "In our tests on over 100 crystals, our DFT code's and VASP's mean charges of an element differed by 0.01 e in the median, and by about 0.3 e at most, in perchlorates, where our DFT code's match a calculation with all the electrons."}, "notes": ["Sites are numbered by element in the order of the structure's list, and are given only where an element's atoms differ by 0.05 e or more.", "A Bader charge is not an oxidation state: in a salt it's usually smaller, and in an alloy it also counts how the atoms share the space.", "Our own script averages the atoms' charges, and gives any maximum of the density on a bond between two like atoms of a non-metal or metalloid to those atoms.", "The remaining notes are on the crystal's structure and ground state.", "In a crystal of molecules, the gap in r²SCAN+rVV10 was typically 35 to 45% narrower than by G₀W₀ in our tests."], "structure": {"cell": {"a": 7.82, "b": 8.285, "c": 10.259, "beta": 100.28}, "sites": [["C", "2a", 0.0312, 0.0083, 0.1267], ["C", "2a", 0.0165, 0.9172, 0.454], ["C", "2a", 0.0166, 0.52, 0.1158], ["C", "2a", 0.0719, 0.5546, -0.0011], ["C", "2a", 0.094, 0.9945, 0.3568], ["C", "2a", 0.1177, 0.8799, 0.576], ["C", "2a", 0.1713, 0.3719, 0.5762], ["C", "2a", 0.2365, 0.6384, 0.0217], ["C", "2a", 0.2711, 0.0384, 0.3847], ["C", "2a", 0.2924, 0.922, 0.6041], ["C", "2a", 0.2995, 0.6606, 0.1585], ["C", "2a", 0.3343, 0.7006, 0.9311], ["C", "2a", 0.3551, 0.1368, 0.2908], ["C", "2a", 0.3674, 1, 0.5087], ["C", "2a", 0.456, 0.7387, 0.2055], ["C", "2a", 0.4884, 0.7808, 0.9778], ["C", "2a", 0.4498, 0.2984, 0.8862], ["H", "2a", 0.1029, 0.9592, 0.8743], ["H", "2a", 0.0586, 0.8159, 0.649], ["H", "2a", 0.1523, 0.9448, 0.1201], ["H", "2a", 0.191, 0.2676, 0.6428], ["H", "2a", 0.2189, 0.3392, 0.4862], ["H", "2a", 0.2496, 0.4709, 0.626], ["H", "2a", 0.2643, 0.2247, 0.2375], ["H", "2a", 0.2871, 0.6843, 0.8261], ["H", "2a", 0.3688, 0.8983, 0.7011], ["H", "2a", 0.4029, 0.0636, 0.2164], ["H", "2a", 0.3283, 0.3611, 0.8525], ["H", "2a", 0.4659, 0.2018, 0.3461], ["H", "2a", 0.5031, 0.0359, 0.5308], ["H", "2a", 0.5012, 0.7547, 0.3108], ["H", "2a", 0.4365, 0.3314, 0.0915], ["N", "2a", 0.0156, 0.5358, 0.7617], ["S", "2a", 0.1557, 0.584, 0.2541]], "relaxed_in": "r²SCAN+rVV10", "starting_structure": "a measured one from the Crystallography Open Database"}, "values": {"mean_charges_e": {"C": 0.02, "H": 0.05, "N": -1.31, "S": 0.29}, "charges_of_unlike_sites_e": {"C1": 0.73, "C2": 0.0, "C3": -0.28, "C4": 0.03, "C5": 0.39, "C6": -0.05, "C7": -0.01, "C8": -0.01, "C9": -0.02, "C10": -0.06, "C11": -0.24, "C12": -0.04, "C13": -0.03, "C14": -0.05, "C15": -0.01, "C16": -0.04, "C17": -0.03, "H1": 0.12, "H2": 0.05, "H3": 0.06, "H4": 0.03, "H5": 0.02, "H6": 0.03, "H7": 0.02, "H8": 0.09, "H9": 0.03, "H10": 0.03, "H11": 0.07, "H12": 0.02, "H13": 0.03, "H14": 0.07, "H15": 0.05}, "mean_basin_volumes_Å3": {"C": 10.8, "H": 6.5, "N": 15.0, "S": 26.0}}, "ground_state": {"method": "r²SCAN+rVV10", "program": "our DFT code", "energy_above_hull_meV_per_atom": 167, "magnetic_order": "none"}, "notes_on_the_results": {"notes": ["The remaining notes are on the crystal's structure and ground state.", "Its volume ends 9% smaller than in the measured structure from which it began. The calculation leaves out thermal and zero-point expansion."]}, "run_times": {"this_property": ["Our DFT code, r²SCAN+rVV10 single point with Bader charges (68 atoms, 60 k-points): 50 s on 16 vCPUs (Intel Xeon)."]}}